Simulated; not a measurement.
{"formula": "Cm(OH)2Cl", "space_group": "P2_1/m", "property": "band gap", "method": {"name": "HSE06, without phonons or spin–orbit coupling, but for the values that name the coupling", "program": "dft", "known_error": "We have no test on such magnets, and in our tests on four magnetic dioxides of actinides HSE06 missed the measured gap by 0.3 eV on average."}, "notes": ["Whether the gap is direct is judged in the zone of the magnetic cell, which is twice as large as the crystal's primitive cell and folds its bands.", "That is with the moments along c, and is only an estimate, since a magnet's band edges may be other states in the two methods.", "The remaining notes are on the crystal's structure and ground state.", "Nearly all the compounds of Cm from which the hull is built are copies of like elements' compounds, so a missing competing phase is likelier than usual.", "r²SCAN can choose the wrong magnetic order, or give one to a crystal that really has none."], "values": {"band_gap_eV": 6.4, "gap_type": "indirect", "least_direct_gap_eV": 6.49, "band_gap_with_spin_orbit_eV": 5.75}, "structure": {"cell": {"a": 6.196, "b": 3.852, "c": 6.813, "beta": 112.82}, "sites": [["Cm", "2e", 0.1894, 0.25, 0.3655], ["O", "2e", 0.0752, 0.25, 0.6643], ["O", "2e", 0.6019, 0.25, 0.4192], ["H", "2e", 0.2002, 0.25, 0.8038], ["H", "2e", 0.6153, 0.25, 0.2827], ["Cl", "2e", 0.7464, 0.25, 0.941]], "relaxed_in": "r²SCAN", "starting_structure": "a guess, made by putting other elements into another crystal's structure, with its cell estimated from like compounds, by learned potentials and a fit to DFT's volumes"}, "ground_state": {"method": "r²SCAN", "program": "dft", "energy_above_hull_meV_per_atom": 0, "band_gap_eV": 4.42, "band_gap_with_spin_orbit_eV": 3.77, "magnetic_order": "antiferromagnetic"}, "notes_on_the_results": {"notes": ["The gap with spin–orbit coupling is HSE06's, less the 0.65 eV that the coupling takes from the gap in r²SCAN on this structure."]}, "run_times": {"this_property": ["HSE06 single point with band energies (24 atoms, 24 k-points, bands at 6 k-points, spin-polarised): 4.7 min on 16 vCPUs (Intel Xeon)."]}}